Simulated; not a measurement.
{"formula": "RbBa2NpS5", "space_group": "Immm", "property": "electric field gradients and quadrupole couplings", "method": {"name": "r²SCAN+rVV10", "program": "dft", "known_error": "In our tests on 74 crystals, none a known magnet or with a U, 83 quadrupole couplings lay typically 10% from the measured ones, but small ones can be far off, and in four salts with nearly degenerate d orbitals Fe's Mössbauer splittings were mostly 1.6 to 3 times too large."}, "notes": ["The gradients are for atoms at rest. Vzz is the tensor's principal value of largest size. A coupling is the size of eQVzz/h, for the isotope's tabulated quadrupole moment Q (Stone, IAEA, INDC(NDS)-0833, 2021). A site's number counts its element's sites in the structure's order.", "Spin–orbit coupling is left out, which can move the gradients at and beside Np. In our tests it moved some heavy elements' by next to nothing, and Bi's in Bi₂Se₃ by over half.", "The gradients are those of the magnetic state, whose order, uneven filling of the orbitals or slight distortion can give a site a gradient or an asymmetry that the structure's symmetry forbids. Where it makes a site's atoms differ, the largest is given. An NQR line leaves out the hyperfine field of that order, which would split it.", "The remaining notes are on the crystal's structure and ground state.", "A partly filled 5f shell has several states in r²SCAN, and a calculation can end in one that is up to 0.1 eV per atom above the lowest, with another gap and another ranking of the magnetic orders.", "The ground state's moments on neptunium are the spins alone, without the orbital moments that spin–orbit coupling brings. The real moments on neptunium, and their order, may be quite different, or they may vanish.", "r²SCAN puts the filled 5f levels of neptunium too high and the empty ones too low, so the real gap may be much wider than r²SCAN's.", "The ground state's two gaps alone don't show whether spin–orbit coupling has inverted the bands.", "With spin–orbit coupling a gap in r²SCAN+rVV10 is usually too narrow, unless the bands are inverted, so it needn't be nearer the real one than the gap without.", "r²SCAN+rVV10 can choose the wrong magnetic order, or give one to a crystal that really has none."], "caution": "The crystal's structure or ground state is in some doubt; see the notes after the results.", "values": {"sites": {"Rb": {"Vzz_1e21_V_per_m2": 3.43, "asymmetry": 0.24, "Vzz_axis": "along c", "isotope": "87Rb", "quadrupole_coupling_size_MHz": 11.1, "highest_NQR_line_MHz": 5.59}, "Ba": {"Vzz_1e21_V_per_m2": -6.8, "asymmetry": 0.27, "isotope": "137Ba", "quadrupole_coupling_size_MHz": 38.8, "highest_NQR_line_MHz": 19.6}, "Np": {"Vzz_1e21_V_per_m2": null}, "S1": {"Vzz_1e21_V_per_m2": 1.75, "asymmetry": 0.22, "isotope": "33S", "quadrupole_coupling_size_MHz": 2.94, "highest_NQR_line_MHz": 1.48}, "S2": {"Vzz_1e21_V_per_m2": -1.81, "asymmetry": 0.22, "isotope": "33S", "quadrupole_coupling_size_MHz": 3.03, "highest_NQR_line_MHz": 1.53}}}, "structure": {"cell": {"a": 5.138, "b": 7.515, "c": 14.756}, "sites": [["Rb", "2a", 0, 0, 0], ["Ba", "4j", 0.5, 0, 0.2892], ["Np", "2c", 0.5, 0.5, 0], ["S", "2d", 0.5, 0, 0.5], ["S", "8l", 0, 0.2331, 0.3698]], "relaxed_in": "r²SCAN+rVV10", "starting_structure": "a calculated one from the Alexandria database"}, "ground_state": {"method": "r²SCAN+rVV10", "program": "dft", "energy_above_hull_meV_per_atom": 81, "magnetic_order": "antiferromagnetic", "kind_of_order_is_decided_in_this_method": false}, "notes_on_the_results": {"notes": ["In 10²¹ V/m², Vzz comes out as +8.9 (asymmetry 0.11) at Np. That isn't given as a value, since the f shell may be partly filled, and this calculation can't be relied on for which of its orbitals are filled.", "The remaining notes are on the crystal's structure and ground state.", "The magnetic order is undecided, since the lowest states are too close to rank with confidence."]}, "run_times": {"this_property": ["r²SCAN+rVV10 single point with electric field gradients (18 atoms, 128 k-points, spin-polarised): 1.7 min on 16 vCPUs (Intel Xeon)."]}}